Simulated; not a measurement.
{"what": "Modifying a surface, as before an etch: H replaced by I, on Ge(110), with one H on each top Ge atom", "coverage": "1 exchange in the cell, which is 0.7 per nm², or 1/6 for each (1×1) cell of the unreconstructed face", "series": "The coverage changes, through 1, 3, 6, 9 and 12 in the cell.", "method": "Plane-wave PAW DFT in our DFT code, with a smooth cutoff centred on 570 eV, a Γ-centred 3×3 mesh, a dipole correction, and Gaussian smearing of 0.02 eV, extrapolated to zero. Slabs and gases were relaxed in r²SCAN+rVV10. RPBE, rev-vdW-DF2 and HSE06 are single points on the r²SCAN+rVV10 structures and lattice, and of those only rev-vdW-DF2 has dispersion. The cell keeps the untreated lattice, so a modified layer can be strained. Energies have no zero-point, thermal or spin–orbit terms, and none is a barrier. Each slab's energy had a search for lower electronic states, spin-polarised ones included (a lighter one in HSE06). Each gas is the lowest of a few shapes, in each functional's own lowest spin, which needn't be the measured ground state.", "starting_surface": "Ge₆₀H₂₄, over 135.8 Å². The slab was cut from the bulk crystal, with 5 atomic layers and an H-capped back. The lowest layer and its H are held.", "search": "Basin hopping with short anneals, on the learned potentials PET-MAD-XS and PET-MAD-S (1.6), which have no spin, tried 5,455 structures, with the added atoms on the surface, in its bonds and beneath it. The lowest structures on like materials and with other added elements were also tried here, first on a learned potential. The surface's own atoms could move, but none was added or lost beyond the exchange, which fixes only the net composition. A structure didn't count if a molecule had come off (but for a hydride that hydrogen bonds hold), if two like added atoms had bonded, if one lay among the held atoms, or if it stood over 6 Å above the starting top. DFT calculated 2 of them and relaxed 2, with PET-MAD-S choosing the optimiser's steps. The lowest in this cell needn't be the real surface's form, nor one that it can reach.", "known_errors": "This kind's check against measurements passed for structures, and missed for energies and levels. In r²SCAN+rVV10, 25 bond lengths of adatoms on metals, Si and Ge were off by a mean 1.3% (0.03 Å), and the commonest site was right in all 30 layers, though for I on Ni(100) the lowest structure was a rebuilt one, and not the measured overlayer. It overbound H, O, Cl and I on metals by a mean 12% of the bond to the free atom (0.41 eV in 14 cases, against a mark of 8%), and by 28% in the four with a halogen. On those 14, rev-vdW-DF2 erred by 12% and RPBE by 5%. They take the lowest calculated coverage, which can be below the measured one. In r²SCAN+rVV10, eight changes of a work function, ionisation energy or electron affinity were off by a mean 38% (0.51 eV, against a mark of 25%), and 11 of 12 measured signs were right. The largest error was 87% (2.6 eV), for O on diamond, where the search found a rebuilt layer that the real surface needn't have. No binding energy was checked on a semiconductor. Against nine measured enthalpies of reactions among main-group gases, the bare electronic energies were off by a mean 2% (0.16 eV) in r²SCAN+rVV10, 8% in RPBE, 5% in rev-vdW-DF2 and 2% in HSE06. Against four of tungsten's fluorides, which also lack spin–orbit coupling, r²SCAN+rVV10 overbound by a mean 7% (0.9 eV). Removal energies haven't been checked against measurements, and aren't etch rates. They can jump by several eV between coverages, with how well the hole heals. Of about 1,600 whose remaining atoms another calculation also reached, a fifth were over 10% lower with the rest in its lowest known form. RPBE's removal energies can be far below the others'. In one test each on Si, TiN and HfO₂, relaxing the slabs in RPBE at its own volume raised them by 1, 5 and 19% (up to 0.65 eV), which closed under a fifth of that difference. A second search, twice as hard and from another seed, ended over 0.05 eV a cell above or below the first in 3 of 78 plain overlayers, and in 33 of 76 rebuilt layers. Those 33 differed by a median 3% of the mean reaction energy (0.04 eV), and four by over 10%. On the same structures and one k-point, VASP differed from our DFT code by a mean 0.7% in both 173 reaction energies (0.01 eV) and 100 removal energies (0.03 eV).", "lowest_structure_in_r²SCAN+rVV10": "The added atoms lie on the surface, and break none of its back bonds.", "reaction_energies_eV (negative is downhill)": [{"reaction": "H(surface) + HI(g) → I(surface) + H₂(g)", "mean_from_the_starting_surface": {"r²SCAN+rVV10": -1.01, "RPBE": -0.66, "rev-vdW-DF2": -1.01, "HSE06": -0.74}, "methods_on_its_sign": "they agree"}, {"reaction": "H(surface) + 1/2 I₂(g) → I(surface) + 1/2 H₂(g)", "mean_from_the_starting_surface": {"r²SCAN+rVV10": -1.06, "RPBE": -0.7, "rev-vdW-DF2": -1.02, "HSE06": -0.82}, "methods_on_its_sign": "they agree"}], "taking_off_an_atom": {"about": "The energy to take one atom of the surface into the gas, alone or with ligands from within 5 Å. PET-MAD-S ranked up to 12 unlike atoms that have enough within that reach, mostly with only their own and the nearest others, and DFT relaxed what the easiest of those left behind. That had no further search, so each value is an upper bound on its reaction's energy in this cell. A lone atom was taken from a modified site. Bonds and moves are net changes, since a like atom can drop into the hole. Only these products were tried.", "from_this_surface": [{"leaves_as": "GeI(g)", "its_unpaired_electrons_in_r²SCAN+rVV10": 1, "energy_eV": {"r²SCAN+rVV10": 4.7, "RPBE": 3.13, "rev-vdW-DF2": 3.93, "HSE06": 4.35}, "methods_on_the_sign": "they agree", "bonds_cut": {"Ge–Ge": 3}, "net_bonds_gained_by_the_rest": {"Ge–Ge": 2}, "its_ligands": "It had 1 of its 1 ligand already.", "atoms_tried": 5, "largest_move_of_the_rest_Å": 1.3, "doubts": ["Some of these results are doubtful; see the notes after them."], "notes_on_the_results": {"doubts": ["It has little or no gap in r²SCAN+rVV10, and the mesh was chosen for a slab with one."]}}], "from_the_starting_surface": [{"leaves_as": "GeH(g)", "its_unpaired_electrons_in_r²SCAN+rVV10": 1, "energy_eV": {"r²SCAN+rVV10": 5.27, "RPBE": 4.0, "rev-vdW-DF2": 4.51, "HSE06": 5.09}, "methods_on_the_sign": "they agree", "bonds_cut": {"Ge–Ge": 3}, "net_bonds_gained_by_the_rest": {"Ge–Ge": 2}, "its_ligands": "It had 1 of its 1 ligand already.", "atoms_tried": 2, "largest_move_of_the_rest_Å": 1.29, "doubts": ["Some of these results are doubtful; see the notes after them."], "notes_on_the_results": {"doubts": ["It has little or no gap in r²SCAN+rVV10, and the mesh was chosen for a slab with one."]}}]}, "the_modified_layer": {"about": "All in r²SCAN+rVV10, as means over each group. For the surface's own atoms, two numbers are the values before and after the modification. Bonds are judged by distance. A back bond joins two of the starting surface's atoms, other than H and terminal groups, and counts as broken once it's 25% longer or another atom has gone into it. ICOHP (more negative for a stronger covalent bond, and not a bond energy) and the bond order ICOBI come from our DFT code's own, still provisional projection, and compare only between bonds of the same elements. Bader's charges are left out where their basins are in doubt. Löwdin's depend on the projection, and show only trends.", "added_atoms": [{"atoms": "1 I, bonded to 1 Ge", "height_over_those_Å": 2.25, "Bader_charge_e": -0.37, "Löwdin_charge_e": -0.14, "I–Ge": {"length_Å": 2.575, "ICOHP_eV": -4.61, "ICOBI": 0.88}}], "lowest_and_highest_added_atom_over_the_starting_top_Å": [0.95, 0.95], "mean_distance_to_the_nearest_like_added_atom_Å": {"I": 11.31}, "the_surface's_atoms": [{"atoms": "1 Ge, bonded to 1 I of the added atoms", "rise_Å": -0.05, "Bader_charge_e": [0.31, 0.23], "change_of_Löwdin_charge_e": 0.05, "back_bonds_an_atom": {"before": 3.0, "kept": 3.0}, "kept_back_bonds": {"to": "Ge", "length_Å": [2.433, 2.436], "ICOHP_eV": [-5.32, -5.29], "ICOBI": [0.921, 0.895]}}], "broken_back_bonds_in_the_cell": 0}, "levels_eV": {"about": "The edges are the highest filled and lowest empty levels on the mesh, from the vacuum over the top face. The whole slab's are often states of its untreated back, so the upper half's take only levels with a third or more of their weight above about the starting slab's middle, and can jump by 1 eV or more as a level crosses that share. They are a thin slab's, which may be surface states, and aren't the bulk's ionisation energy or electron affinity.", "edges": {"r²SCAN+rVV10": {"before": {"whole_slab": [-4.43, -3.41], "upper_half": [-4.43, -3.41]}, "after": {"whole_slab": [-4.66, -3.65], "upper_half": [-4.66, -3.65]}}, "HSE06": {"before": {"whole_slab": [-4.59, -3.19], "upper_half": [-4.59, -3.19]}, "after": {"whole_slab": [-4.84, -3.43], "upper_half": [-4.84, -3.43]}}}, "rise_of_the_vacuum_level_over_the_held_atoms'_potential": {"r²SCAN+rVV10": 0.23, "RPBE": 0.22, "rev-vdW-DF2": 0.22, "HSE06": 0.25}}, "other_structures": {"others_that_r²SCAN+rVV10_relaxed_to_within_0.01_to_0.2_eV_a_cell": 0, "some_with_other_sites_or_bonds (which needn't be the next lowest)": [{"r²SCAN+rVV10_energy_above_this_one_eV_a_cell": 0.99, "added_atoms": "1 I bonded to 1 Ge. Broken bonds of the surface's own: 1. New ones: 1."}]}, "structure": {"about": "Relaxed in r²SCAN+rVV10, in Cartesian Å, and without its 48 deepest atoms.", "cell": [[12.0, 0.0, 0.0], [0.0, 11.313, 0.0], [0.0, 0.0, 30.0]], "added": ["I 8.00 3.98 13.39"], "others": ["H 5.93 6.24 12.46", "H 10.07 6.24 12.46", "H 11.98 3.69 12.46", "H 4.02 3.69 12.46", "H 8.00 9.38 12.45", "H 2.00 6.22 12.44", "H 6.00 0.52 12.44", "H 10.00 0.52 12.44", "H 2.00 0.53 12.44", "H 0.02 9.40 12.42", "H 3.98 9.40 12.42", "Ge 8.00 8.47 11.21", "Ge 5.98 7.11 11.21", "Ge 10.02 7.11 11.21", "Ge 12.00 2.81 11.20", "Ge 4.00 2.81 11.20", "Ge 2.00 1.43 11.19", "Ge 2.00 7.10 11.18", "Ge 5.97 1.39 11.18", "Ge 10.03 1.39 11.18", "Ge 0.01 8.50 11.17", "Ge 3.99 8.50 11.17", "Ge 8.00 2.73 11.14", "Ge 10.01 5.67 9.24", "Ge 5.99 5.67 9.24", "Ge 8.00 4.27 9.24", "Ge 4.00 4.24 9.22", "Ge 12.00 4.24 9.22", "Ge 2.00 5.66 9.22", "Ge 8.00 9.89 9.22", "Ge 2.00 0.01 9.20", "Ge 10.00 11.29 9.20", "Ge 5.99 11.29 9.20", "Ge 3.98 9.90 9.20", "Ge 0.01 9.90 9.20"]}, "run_times": ["r²SCAN+rVV10 relaxation of the starting surface in our DFT code, with other functionals' single points (84 atoms): 1,181 s on 16 vCPUs (AMD EPYC).", "r²SCAN+rVV10 relaxations of a gas in our DFT code, with other functionals' single points, 5 runs (2 atoms): 29 to 588 s each on 8 vCPUs (AMD EPYC).", "relaxations with the treatment undone, on the learned potential PET-MAD-S (1.6): 76 s on 16 vCPUs (AMD EPYC).", "r²SCAN+rVV10 relaxations of the surfaces that products leave behind, in our DFT code, with other functionals' single points, 3 runs (82 atoms): 1,580 to 6,049 s each on 16 vCPUs (AMD EPYC, AMD EPYC 9755).", "HSE06 single points in our DFT code, from r²SCAN+rVV10's states, 2 runs (84 atoms): 108 to 109 s each on one H100.", "a look for atoms to remove, on the learned potential PET-MAD-S (1.6): 17 s on 16 vCPUs (Intel Xeon).", "basin hopping on the learned potentials PET-MAD-XS and PET-MAD-S (1.6), 2 runs (84 atoms): 605 to 1,070 s each on 16 vCPUs (AMD EPYC, Intel Xeon).", "r²SCAN+rVV10 relaxations of a coverage's candidates in our DFT code, with other functionals' single points (84 atoms): 1,241 s on 16 vCPUs (AMD EPYC).", "relaxations with a learned potential, and not DFT, 2 runs (84 atoms): 1 s each on one shared H100."]}